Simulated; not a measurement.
{"formula": "YHfAs2", "space_group": "R-3m", "property": "plasma frequency and Fermi velocity", "method": {"name": "r²SCAN", "program": "The DFT code and BoltzTraP2 26.3.1", "known_error": "In our tests on 28 metals, its plasma frequencies missed the measured ones by 13% in the median and were mostly too high, most of all in the magnets Fe and FeSn, at 1.7 and 2.6 times the measured."}, "notes": ["BoltzTraP2 interpolated the bands from 266 irreducible k-points. The sums over the Fermi surface are at 300 K, without spin–orbit coupling. The plasma frequency is Drude's, unscreened. All electrons are taken to have one mean free path λ, which isn't calculated. Correlations that make electrons heavier are left out."], "structure": {"cell": {"a": 3.94, "c": 19.505}, "sites": [["Y", "3a", 0, 0, 0], ["Hf", "3b", 0, 0, 0.5], ["As", "6c", 0, 0, 0.2441]], "relaxed_in": "r²SCAN", "starting_structure": "a calculated one from the Alexandria database"}, "values": {"plasma_frequency_eV": 4.9, "rms_fermi_velocity_1e5_m_per_s": 7.25, "resistivity_times_mean_free_path_1e-16_ohm_m2": 15.6, "lowest_plasma_frequency_eV": 4.77, "highest_plasma_frequency_eV": 4.96, "resistivity_times_mean_free_path_along_best_axis_1e-16_ohm_m2": 15.3, "resistivity_times_mean_free_path_along_worst_axis_1e-16_ohm_m2": 16.4}, "ground_state": {"method": "r²SCAN", "program": "dft", "energy_above_hull_meV_per_atom": 19, "magnetic_order": "none"}, "notes_on_the_results": {"notes": ["The plasma frequency is 4.96 eV in the ab plane and 4.77 along c, with a root mean square of 4.90. On their own k-mesh, these sums have 0.38 states per eV and atom at the Fermi level.", "The resistivity times λ is 15.3 × 10⁻¹⁶ Ω m² in the ab plane and 16.4 along c, with a harmonic mean of 15.6."]}, "run_times": {"this_property": ["r²SCAN single point with band energies, 3 runs (4 atoms, 500 k-points): from 10 s (bands at 98 k-points) to 15 s (bands at 320 k-points) on 4 vCPUs (AMD EPYC), summing to 36 s.", "BoltzTraP2, band interpolation and Boltzmann transport, 2 runs (4 atoms, 3 bands): 12 s (98 irreducible k-points) and 12 s (266 irreducible k-points) on 4 vCPUs (AMD EPYC).", "Together these used 4.0 vCPU-minutes."]}}